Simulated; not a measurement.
{"formula": "Pr2O3", "space_group": "P-3m1", "property": "relaxed structure and formation energy", "method": {"name": "r²SCAN", "program": "our DFT code", "known_error": "On compounds of trivalent lanthanides with 4f in the core in our tests, it missed measured volumes by 1.5% and five formation enthalpies by 0.1 eV per atom on average. Its competing phases and elements may have used any of our builds. Put on one zero, their energies agreed within 0.13 meV per atom in nine of ten, but about one magnetic run in fifty ended in another state."}, "notes": ["A learned potential took the relaxation's first steps, and DFT finished it. No distortion of lower symmetry was looked for, except any that an order of spins or orbitals brings, so the crystal may be unstable against one.", "The hull is built from a list of measured and predicted phases of these elements, in the same method. Most of those were relaxed by a learned potential and then loosely by DFT, which in a few left the potential's cell as it was.", "A label such as O1 counts that element's sites, in the structure's order.", "The formation energy is relative to double hcp Pr and O₂ molecules.", "Pr is calculated as trivalent, with its 4f electrons held in the core, so their moment and levels are left out. Its PAW file is pslibrary's, regenerated with an added f projector that was set by agreement with VASP.", "Holding 4f in the core leaves false steps in formation energy from one lanthanide to the next. In our tests against measurement, and relative to La₂O₃, the sesquioxides in plain r²SCAN are bound too weakly by 0.4 eV for each Pr, 0.25 for Nd and 0.1 for Sm, and too strongly by up to 0.1 for Tb to Er and 0.2 for Tm. Gd's and Lu's, with 4f in the valence, are 0.15 and 0.2 too weak on that scale. The steps are smaller in alloys. The energy above the hull mostly cancels these steps. A frozen 4f shell overstates the lanthanides' contraction. In our r²SCAN tests against measured cells, insulators' volumes were typically 2% too large with Pr or Nd and 1 to 2% too small with Dy to Tm, against 0.5% too large with Y, La or Lu. Pr's filled 4f level can really lie above the anions' bands, and narrow the gap greatly. Pr₂O₃'s measured optical gap is 3.9 eV (quoted by Boust et al., arXiv:2110.00400), while in our test HSE06 gave 5.3 with Pr's 4f shell frozen.", "The gap in r²SCAN is usually too narrow, unless a real 4f level lies inside it."], "values": {"formation_energy_eV_per_atom": -3.547, "energy_above_hull_meV_per_atom": 0, "band_gap_eV": 4.17, "gap_is_direct": false, "least_direct_gap_eV": 4.5, "density_g_per_cm3": 6.85, "volume_Å3_per_atom": 15.99, "magnetic_order_without_4f_moments": "none", "dimensions_of_bonding": 3, "is_polar": false, "nearest_neighbours_Å": {"Pr–O": 2.34}, "neighbours": {"Pr": "7 O (3 at 2.34, 1 at 2.42 and 3 at 2.71 Å)", "O1": "6 Pr at 2.71 Å", "O2": "4 Pr (3 at 2.34 and 1 at 2.42 Å)"}, "shortest_distances_of_other_pairs_Å": {"Pr–Pr": 3.76}, "lowest_mixture_of_other_formulas": [{"formula": "Pr7O12", "space_group": "R-3", "share_of_atoms": 0.76, "formation_energy_eV_per_atom": -3.165, "structure_is_from": "the Materials Project"}, {"formula": "PrO", "space_group": "Fm-3m", "share_of_atoms": 0.24, "formation_energy_eV_per_atom": -2.901, "structure_is_from": "the Materials Project"}], "energy_above_that_mixture_meV_per_atom": -445}, "measured": ["The measured enthalpy of formation is −3.752 eV per atom, at 298 K, by solution calorimetry, taken here to be of the form with space group P-3m1 (assessed by Konings et al., Journal of Physical and Chemical Reference Data, 2014).", "The measured optical gap is 3.9 eV, at an unstated temperature, on a single crystal, taken here to be of the form with space group P-3m1 (quoted by Boust et al., arXiv:2110.00400, 2021). The calculation holds the 4f electrons of Pr in the core, and so leaves out their levels, which may set a measured gap.", "The measured heat capacity is 23.48 J/(K·mol of atoms), at 298.15 K (quoted by the CRC Handbook of Chemistry and Physics, 2000).", "The measured standard entropy is 30.54 J/(K·mol of atoms), at 298 K (assessed by Konings et al., Journal of Physical and Chemical Reference Data, 2014).", "A measured enthalpy of formation is usually for about 298 K, and from the elements in their standard states. It includes zero-point motion and the heat that the compound and its elements take up from 0 K, which a calculated formation energy leaves out.", "Measured: band gap 3.8 eV (hexagonal).", "Measured: density 7.07 g/cm³ (hexagonal, printed as relative density).", "Measured: density 6.9 g/cm³ (hexagonal, 298 K).", "Measured: formation enthalpy -1810 kJ/mol (powder, 298 K, solution calorimetry).", "Measured: formation enthalpy -3.751 eV/atom (hexagonal, 298 K).", "Measured: formation enthalpy -432.5 kcal/mol (hexagonal, 298 K).", "Measured on Pr2O3 (P321): volume 15.40 Å³/atom (diffraction)."], "structure": {"cell": {"a": 3.895, "c": 6.086}, "sites": [["Pr", "2d", "1/3", "2/3", 0.2476], ["O", "1a", 0, 0, 0], ["O", "2d", "1/3", "2/3", 0.6453]], "relaxed_in": "r²SCAN", "before_relaxation": {"source": "a calculated one from the Materials Project", "space_group": "P-3m1", "cell": {"a": 3.889, "c": 6.059}, "sites": [["Pr", "2d", "1/3", "2/3", 0.2472], ["O", "1a", 0, 0, 0], ["O", "2d", "1/3", "2/3", 0.6455]]}}, "notes_on_the_results": {"notes": ["Through its 7 O, Pr shares edges with 12 Pr, and corners with 3 Pr.", "Another structure of this formula, one from the Materials Project in space group Ia-3, lies 2 meV per atom below the crystal, which counts as a tie, and its volume is about 12% larger.", "The relaxed crystal is itself among the listed phases, one from the Materials Project, and the Materials Project or the COD lists a sample in its space group.", "No moments survive from a start with parallel spins.", "The band gap is indirect, from Γ to K. The least direct gap lies at K."]}, "run_times": {"relaxation_and_ground_state": ["Our DFT code, r²SCAN single point, 2 runs (5 atoms): 4 s (144 k-points, spin-polarised) and 5 s (576 k-points) on 4 vCPUs (Intel Xeon).", "Our DFT code, r²SCAN relaxation (5 atoms, 144 k-points, 6 steps): 6 s on 4 vCPUs (Intel Xeon).", "Our DFT code, r²SCAN single point with band energies, 2 runs (5 atoms, 144 k-points): 4 s (bands at 8 k-points) and 6 s (bands at 100 k-points) on 4 vCPUs (Intel Xeon).", "Together these used 1.7 vCPU-minutes."]}}